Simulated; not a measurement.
{"formula": "Cs2LiScCl6", "space_group": "R-3m", "property": "point defect", "of": {"defect": "interstitial H"}, "method": {"name": "r²SCAN+rVV10 supercell at one k-point, searched from several starting structures in PBEsol, corrected for its size, and set against HSE06's band edges", "program": "VASP 6.6.1, with our DFT code for the band edges and the permittivity, and pydefect 0.10.1 for the correction", "known_error": "Hydrogen's levels were 0.07 eV from measured ones on average in eight semiconductors, though in wide gaps it came out deep where a shallow state is also seen; formation energies were 0.5 eV off for Schottky and Frenkel pairs, nearly all in halides, and a like calculation of neutral oxygen vacancies was 0.8 eV off."}, "notes": ["Charges from +1 to −1 were calculated, in a supercell of 60 atoms whose images lie 12.5 Å apart. There, at one mean-value k-point, away from Γ, VASP relaxed twelve defect structures with PBEsol, and then, with r²SCAN+rVV10, the best at each charge that the defect held. A relaxation stops, often at its first step in the second functional, once it is predicted to gain under 4 meV more in the first or 8 meV in the second, and that gain is counted. One that runs out of steps may have up to 50 meV left. The size correction (after Kumagai and Oba) uses a static permittivity of 7.4 to 8.5 by axis.", "Only its likeliest places were calculated, so a lower one may have been missed. Only the nearest neighbours are listed, so longer bonds may be left out. HSE06 often makes so wide a gap too narrow, by a few tenths of an eV or, in the widest, by over 2 eV, so levels may lie further from one edge or both than is given, and one just inside the true gap may be missed. The edges' error also passes into the formation energies of charged states, and of those with a shallow or localised carrier.", "The remaining notes are on the crystal's structure and ground state.", "The gap of a halide in r²SCAN+rVV10 is typically 25 to 35% too narrow, by our tests."], "values": {"host_band_gap_eV": 5.41, "stable_charges": [1, -1], "transition_levels": [{"charges": "+1/-1", "above_valence_band_eV": 3.85, "below_conduction_band_eV": 1.56}], "formation_energy_with_fermi_level_at_valence_band_top_eV": {"+1": -0.96, "0": 3.33, "-1": 6.74}, "formation_energy_with_fermi_level_in_mid_gap_eV": 1.74, "growth_for_these_energies": {"favours_the_defect": "most", "chemical_potentials_from_elements_at_0_K_eV": {"H": -0.71}, "in_equilibrium_with": ["H₂ gas at 1000 K and 1 bar"]}, "capture_of_a_carrier": {"charge_before": -1, "captures": "hole", "zero_phonon_line_eV": 3.42, "relaxation_energy_eV": 1.36, "mean_phonon_energy_meV": 64, "huang_rhys_factor": 21.3, "classical_barrier_to_nonradiative_capture_eV": 0.78, "emission_peak_if_radiative_eV": 2.06, "emission_width_at_300_K_eV": 0.75}}, "structure": {"cell": {"a": 7.224, "c": 35.647}, "sites": [["Cs", "6c", 0, 0, 0.1261], ["Cs", "6c", 0, 0, 0.2893], ["Li", "6c", 0, 0, 0.4109], ["Sc", "3a", 0, 0, 0], ["Sc", "3b", 0, 0, 0.5], ["Cl", "18h", 0.1588, 0.8412, 0.4583], ["Cl", "18h", 0.1627, 0.8373, 0.0401]], "relaxed_in": "r²SCAN+rVV10", "starting_structure": "a measured one from the Crystallography Open Database"}, "ground_state": {"method": "r²SCAN+rVV10", "program": "our DFT code", "energy_above_hull_meV_per_atom": 0, "magnetic_order": "none"}, "notes_on_the_results": {"notes": ["Aligned by the mean electrostatic potential, HSE06's valence-band top lies 0.57 eV below r²SCAN+rVV10's, and its conduction-band bottom 0.54 eV above r²SCAN+rVV10's, whose gap is 4.31 eV with the supercell's settings. Unless it is said below, a deep level stays put while those edges move, so its depth changes by that edge's shift.", "The level (+1/−1) takes more than one electron at once (negative U), and there the charge 0 lies 0.44 eV higher.", "At a charge of +1, it has 2 Cl at 1.46 to 1.75 Å. At a charge of −1, it has 1 Sc at 1.78 Å and 1 Cs at 2.52 Å.", "At a charge of −1 the defect can capture a hole from the valence-band top, which frees 3.42 eV. The atoms then move, by 4.5 amu^½ Å in mass-weighted distance, and give 1.36 eV to phonons, so the emission peaks at 2.06 eV. Of that relaxation, 0.35 eV is the correction for the cell's size, mostly for the ions' polarisation beyond it. The motion and its forces are only those within the cell. By the forces that set off that motion, the phonons' mean energy is 64 meV, and so the Huang–Rhys factor is 21. That makes the band 0.69 eV wide at half its height in the cold, and 0.75 eV at 300 K. The two states' parabolas cross 0.78 eV up, which is the classical barrier to capture without light. Any error in HSE06's gap passes into these energies. This capture is at the level (0/−1), 3.42 eV above the valence-band top and 1.99 eV below the conduction-band bottom. That isn't among the levels above, since the state at a charge of 0 misses being stable by 0.44 eV where it comes nearest. In that state, with one unpaired electron and 63% of the atoms' spin on one H and one Cl, it has 1 Sc at 2.01 Å, 2 Cl at 2.02 to 2.34 Å and 1 Cs at 2.64 Å. Stiff modes rule the phonons' mean energy, so the Huang–Rhys factor is a lower bound. The hole is taken from its band's edge, though by this method it first traps itself in this crystal, by 0.81 eV, which would lower the zero-phonon line by as much. In our tests in GaN, this method's emission peaks were 0.15 to 0.9 eV too low.", "H₂ is taken as no richer than at 1000 K and 1 bar, and all else is at 0 K. Steam and hydrogen's other gaseous compounds are counted only as solids at 0 K, so in a crystal that hydrogen reduces easily the true formation energy is higher. With the Fermi level less than 0.96 eV above the valence-band top its energy is below zero, so it would form until it had pushed the Fermi level back."]}, "run_times": {"this_property": ["Our DFT code, r²SCAN single point, 2 runs (20 atoms): 8 s (25 k-points) and 22 s (108 k-points) on 4 vCPUs (AMD EPYC).", "Our DFT code, r²SCAN single point with band energies (20 atoms, 25 k-points, bands at 26 k-points): 11 s on 16 vCPUs (AMD EPYC).", "Our DFT code, r²SCAN single point with band energies (20 atoms, 25 k-points, bands at 3 k-points): 10 s on 4 vCPUs (AMD EPYC).", "Our DFT code, HSE06 single point (20 atoms, 16 k-points): 31 s on 16 vCPUs (AMD EPYC).", "Our DFT code, r²SCAN single point with band energies (20 atoms, 32 k-points, bands at 4 k-points): 24 s on 4 vCPUs (Intel Xeon).", "Our DFT code, r²SCAN DFPT Γ-point phonons, permittivity and Born charges with their ground state (20 atoms, 25 k-points, further k-points of its own for the field's response): 31 s on 16 vCPUs (AMD EPYC).", "pydefect, finite-size charge corrections, 13 runs: 2 to 3 s each on 4 vCPUs (AMD EPYC), summing to 36 s.", "Its runs, timed or not, include those on the perfect crystal, and any on an element, but not those behind its hull of competing phases."]}}